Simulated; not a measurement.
{"formula": "KCu2VSe4", "space_group": "Ama2", "property": "elastic stiffness", "method": {"name": "r²SCAN, from the stresses under strains of about 1% with the atoms relaxed, at 0 K", "program": "dft", "known_error": "In our tests of r²SCAN on semiconductors and insulators without moments, the bulk modulus was typically 6% from the measured one (167 crystals), and the shear modulus 4%, mostly too high (57)."}, "notes": ["The constants are the independent ones, in Voigt's notation, with x along a and y in the plane of a and b.", "The first three moduli are a polycrystal's, as Hill's means of Reuss's and Voigt's bounds, and they give the sound speeds and the Debye temperature. The hydrostatic bulk modulus is a single crystal's, in the limit of zero pressure. The minimum conductivity is Cahill's estimate of what vibrations alone would carry in the same solid fully disordered, at high temperature, and isn't the crystal's.", "An elastically stable crystal can still have unstable vibrations.", "The remaining notes are on the crystal's structure and ground state.", "r²SCAN puts Cu's and Ag's filled d levels too high, so such a compound's gap is typically 0.6 to 1.1 eV too narrow, and can close."], "structure": {"cell": {"a": 7.625, "b": 18.706, "c": 5.566}, "sites": [["K", "4b", 0.25, 0.1846, 0], ["Cu", "4a", 0, 0, 0.2528], ["Cu", "4b", 0.25, 0.3921, 0.2358], ["V", "4b", 0.25, 0.3921, 0.7364], ["Se", "4b", 0.25, 0.2918, 0.5017], ["Se", "4b", 0.25, 0.4951, 0.4926], ["Se", "8c", -0.0007, 0.1092, 0.4746]], "relaxed_in": "r²SCAN", "starting_structure": "a measured one from the Crystallography Open Database"}, "values": {"bulk_modulus_GPa": 23.8, "shear_modulus_GPa": 10.5, "young_modulus_GPa": 27.4, "poisson_ratio": 0.31, "elastically_stable": true, "elastic_constants_GPa": {"C11": 39.2, "C12": 13.9, "C13": 11.1, "C22": 33.0, "C23": 15.2, "C33": 70.9, "C44": 10.0, "C55": 7.3, "C66": 6.3}, "density_g_per_cm3": 4.46, "hydrostatic_bulk_modulus_GPa": 22.8, "bulk_modulus_bounds_GPa": [22.8, 24.8], "shear_modulus_bounds_GPa": [9.4, 11.6], "universal_anisotropy_index": 1.3, "bulk_over_shear_modulus": 2.28, "young_moduli_along_x_y_z_GPa": [33.0, 26.2, 63.2], "linear_compressibilities_along_x_y_z_per_TPa": [16.3, 20.1, 7.24], "longitudinal_sound_speed_km_per_s": 2.91, "transverse_sound_speed_km_per_s": 1.53, "mean_sound_speed_km_per_s": 1.71, "debye_temperature_K": 175, "minimum_lattice_thermal_conductivity_W_per_m_K": 0.39}, "ground_state": {"method": "r²SCAN", "program": "dft", "energy_above_hull_meV_per_atom": 0, "magnetic_order": "none"}, "run_times": {"this_property": ["r²SCAN relaxation in a fixed cell for the elastic constants, 7 runs (16 atoms, 48 k-points): from 19 s (2 steps) to 39 s (5 steps) on 16 vCPUs (AMD EPYC), summing to 3.1 min."]}}